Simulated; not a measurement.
{"formula": "La5V3O7S6", "space_group": "Pmmn", "property": "magnetic moments under pressure", "method": {"name": "r²SCAN, from cells of slightly less and more volume with the shape and atoms relaxed, at 0 K", "program": "dft", "known_error": "In our tests of r²SCAN on three strongly magnetic metals, the net moment's fall with pressure was within 12% of the measured one in two of them, but three times too small in YFe₂, and in 29 crystals whose d ln m/d ln V was 1 or more, another meta-GGA found no magnetic order in half, and typically differed by a factor of two in the rest."}, "notes": ["The remaining notes are on the crystal's structure and ground state.", "Without a U, r²SCAN can turn an insulating oxide or halide with moments into a metal.", "r²SCAN can give a metal moments that are too large, or that the real one lacks, and can choose the wrong order."], "caution": "Some of these results are doubtful; see the notes after them.", "structure": {"origin_choice": 2, "cell": {"a": 3.808, "b": 17.972, "c": 10.257}, "sites": [["La", "2a", 0.25, 0.25, 0.2316], ["La", "4e", 0.25, 0.0866, 0.5865], ["La", "4e", 0.25, 0.6344, 0.0287], ["V", "2b", 0.25, 0.75, 0.3127], ["V", "4e", 0.25, 0.0565, 0.2488], ["O", "2b", 0.25, 0.75, 0.902], ["O", "4e", 0.25, 0.1269, 0.1114], ["O", "4e", 0.25, 0.5028, 0.3957], ["O", "4e", 0.25, 0.6506, 0.2892], ["S", "2a", 0.25, 0.25, 0.5403], ["S", "2a", 0.25, 0.25, 0.8581], ["S", "4e", 0.25, 0.013, 0.8505], ["S", "4e", 0.25, 0.6299, 0.6464]], "relaxed_in": "r²SCAN", "starting_structure": "a calculated one from the Open Quantum Materials Database"}, "values": {"log_moment_slope_with_log_volume": 0.26, "hydrostatic_bulk_modulus_GPa": 110}, "ground_state": {"method": "r²SCAN", "program": "dft", "energy_above_hull_meV_per_atom": 0, "magnetic_order": "ferromagnetic", "kind_of_order_is_decided_in_this_method": false}, "notes_on_the_results": {"notes": ["With 2% less and more volume (steps of 0.02 in ln V), and the shape and atoms relaxed, in the same magnetic order, the pressure changes by +2.31 and −2.08 GPa, which is a bulk modulus of 110 GPa. Each 1% of volume changes a by 0.29%, b by 0.30% and c by 0.41%.", "The integral of the spin density's size, which is 0.23 μB per atom, changes by −0.52% when squeezed and by +0.54% when stretched, so d ln m/d ln V is 0.26. The net moment doesn't change.", "Its elastic constants didn't settle whether the structure is mechanically stable, and these results are for it with its symmetry kept.", "The remaining notes are on the crystal's structure and ground state.", "The magnetic order is undecided, since the lowest states are too close to rank with confidence.", "The ground state's Fermi level lies about 0.2 eV above a gap of about 0.8 eV, with 2 electrons between them for every 42 atoms."]}, "run_times": {"this_property": ["r²SCAN relaxation in a fixed cell, 6 runs (42 atoms, 144 k-points, spin-polarised): from 2.6 min (3 steps) to 6.9 min (5 steps) on 16 vCPUs (AMD EPYC), summing to 28 min."]}}